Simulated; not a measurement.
{"formula": "LaCrRuP2", "space_group": "I-4m2", "property": "magnetocrystalline anisotropy and orbital moments", "method": {"name": "r²SCAN with spin–orbit coupling, in the projected form, by second variation, summed by tetrahedra", "program": "dft", "known_error": "On 20 ferromagnetic metals in our tests, given their measured structures and orders, it had the measured easy direction for 16 and the anisotropy constant within a factor of two for 10, but another order can reverse its sign. r²SCAN has no unique form for spins that can tilt. On 60 random magnets with small cells, in the DFT code but with smearing, older PAW data and coarser k-meshes, the spin–orbit part in its multicollinear form, which we trust less, differed from the projected form's by a median of 21%, and had the other sign for 6. In the projected form, second variation came within 10% of self-consistent runs for 56 of the 58 of those that had both."}, "notes": ["The anisotropy is for 0 K, and includes the dipolar energy. We haven't tested the orbital moments against measurements.", "The remaining notes are on the crystal's structure and ground state.", "r²SCAN puts the magnetic metals Cr, Fe and Co too low in energy beside many of their compounds, so one that has been made can seem unstable, most of all where that element is among its competing phases.", "r²SCAN can give a metal moments that are too large, or that the real one lacks, and can choose the wrong order."], "structure": {"cell": {"a": 3.955, "c": 11.35}, "sites": [["La", "2a", 0, 0, 0], ["Cr", "2c", 0, 0.5, 0.25], ["Ru", "2d", 0, 0.5, 0.75], ["P", "4e", 0, 0, 0.3609]], "relaxed_in": "r²SCAN", "starting_structure": "a calculated one from the Alexandria database"}, "values": {"anisotropy_constant_MJ_per_m3": 1.03, "anisotropy_energy_meV_per_magnetic_atom": 0.57, "easy_axis": "c", "direction_is_clear_of_the_k_point_error": true, "orbital_moments_μB": {"spins along c": {"Cr": 0.007, "Ru": 0.007}, "spins along a": {"Cr": 0.008, "Ru": -0.002}}}, "ground_state": {"method": "r²SCAN", "program": "dft", "energy_above_hull_meV_per_atom": 57, "magnetic_order": "antiferromagnetic"}, "notes_on_the_results": {"notes": ["In the calculated order, spins are parallel out to 5.59 Å, and opposed in all of the Cr–Cr pairs at 6.33 Å and in none at 7.91 Å. The real crystal's pattern can be another.", "Spin–orbit coupling is added to the collinear state by second variation. In r²SCAN the spin moments within atomic spheres are Cr ±2.54, Ru ±0.05, P ±0.06 μB.", "The easy axis is c. Spins at right angles to it, along a, cost 0.57 meV per magnetic atom more, so K = 1.03 MJ/m³, to within about 0.03 from the k-points and how they are summed.", "In meV per magnetic atom, the energy along a less that along c is made of +0.62 from spin–orbit coupling in second variation with smearing, −0.01 from removing the smearing and −0.04 from the dipolar fields between the atoms (without a sample's shape). Half the change in each element's spin–orbit energy is La +0.17, Cr +0.25, Ru +0.19, P +0.00. That splits what two elements cause together equally between them, and would add up to the first part if second order were exact.", "Orbital moments are means over a site's atoms, projected on orthogonalised (Löwdin) atomic orbitals, in second variation, and positive where parallel to the atom's spin.", "The dipolar part is summed over the spin density of the run without spin–orbit coupling. It leaves out each atom's field on itself, taking an atom to be all the points that lie nearest to it.", "In its projected form, r²SCAN sees the spin density only along the direction that is being tested, so a tilt of the spins away from that direction has no exchange field.", "The finest k-mesh has 1,600 points. The directions' energies are summed on it by tetrahedra, which have no smearing but converge more slowly with the k-mesh. The density, the spin and orbital moments and the elements' shares have a Gaussian smearing of 0.1 eV. The PAW data and the cutoff, of 528 eV, are the defaults of the DFT code."]}, "run_times": {"this_property": ["r²SCAN single point (10 atoms, 200 k-points, spin-polarised): 31 s on 4 vCPUs (Intel Xeon).", "NumPy and SciPy, dipolar sum over the spin density: 7 s on 4 vCPUs (Intel Xeon).", "r²SCAN single point with force-theorem magnetic anisotropy, continued from the converged state (10 atoms, 200 k-points, 1,600-point k-mesh for the non-self-consistent bands, spin-polarised): 8.9 min on 4 vCPUs (Intel Xeon).", "Together these used 38 vCPU-minutes."]}}